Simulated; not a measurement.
{"formula": "ScZn2Al", "space_group": "Ama2", "property": "Bader charges", "method": {"name": "r²SCAN, with Bader's analysis of the density", "program": "our DFT code", "known_error": "In our tests on over 100 crystals, our DFT code's and VASP's mean charges of an element differed by 0.01 e in the median, and by about 0.3 e at most, in perchlorates, where our DFT code's match a calculation with all the electrons."}, "notes": ["Sites are numbered by element in the order of the structure's list, and are given only where an element's atoms differ by 0.05 e or more.", "A Bader charge is not an oxidation state: in a salt it's usually smaller, and in an alloy it also counts how the atoms share the space.", "Our own script averages the atoms' charges, and gives any maximum of the density on a bond between two like atoms of a non-metal or metalloid to those atoms.", "Electrons between the atoms, as in an electride, count as an atom's unless the density has a maximum there."], "structure": {"cell": {"a": 4.448, "b": 10.031, "c": 5.874}, "sites": [["Sc", "4b", 0.25, 0.1623, 0], ["Zn", "4b", 0.25, 0.166, 0.4968], ["Zn", "4b", 0.25, 0.4188, 0.7636], ["Al", "4b", 0.25, 0.4175, 0.2318]], "relaxed_in": "r²SCAN", "starting_structure": "a calculated one from the Open Quantum Materials Database"}, "values": {"mean_charges_e": {"Sc": 1.4, "Zn": -0.62, "Al": -0.15}, "charges_of_unlike_sites_e": {"Zn1": -0.7, "Zn2": -0.55}, "mean_basin_volumes_Å3": {"Sc": 11.5, "Zn": 18.2, "Al": 17.6}}, "ground_state": {"method": "r²SCAN", "program": "our DFT code", "energy_above_hull_meV_per_atom": 49, "magnetic_order": "none"}, "run_times": {"this_property": ["Our DFT code, r²SCAN single point with Bader charges (8 atoms, 756 k-points): 40 s on 4 vCPUs (Intel Xeon)."]}}